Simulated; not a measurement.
{"formula": "Fe(CO3)(O2)", "space_group": "P1", "property": "piezoelectric response", "method": {"name": "r²SCAN+U+rVV10 (U = 2.5 eV on Fe), from the Berry phases and stresses of strained cells, the Born charges and the vibrations at Γ, at 0 K, with those charges from Berry phases, and with the electronic permittivity in HSE06, in its magnetic order", "program": "dft", "known_error": "In our tests of r²SCAN on three crystals like wurtzite, d₃₃ was 2 to 20% from the measured one, and a soft crystal's coefficients, or those whose electrons' and atoms' parts largely cancel, can be much further off; none of those tests was on a magnet."}, "notes": ["Perturbation theory here doesn't take r²SCAN with spin, so the electronic permittivity, on which k² and g rest in part, is HSE06's. In our tests HSE06's electronic permittivity was 5% below the measured one in MnO, and 7 to 25% below PBEsol+U's in four oxides.", "The coefficients are the independent ones of one domain, in Voigt's notation, with x along a and y in the plane of a and b. e is for a held strain, and d for a free crystal. Both change sign in the inverted crystal.", "The remaining notes are on the crystal's structure and ground state.", "In our tests on oxides, the gap in r²SCAN with a U missed measured ones by 0.5 eV on average, and was about as often too wide as too narrow.", "r²SCAN+U+rVV10 can choose the wrong magnetic order, or give one to a crystal that really has none."], "caution": "The crystal's structure or ground state is in some doubt; see the notes after the results.", "values": {"largest_longitudinal_e_C_per_m2": 0.92, "largest_longitudinal_d_pC_per_N": 15.6, "largest_shear_d_pC_per_N": 41.2, "size_of_hydrostatic_d_pC_per_N": 4.5, "largest_longitudinal_g_mV_m_per_N": 172, "largest_thickness_coupling_k2_percent": 6.5, "largest_shear_thickness_coupling_k2_percent": 10.3, "largest_clamped_film_e31f_C_per_m2": 0.81, "largest_harvesting_figure_GPa": 6.8, "e_C_per_m2": {"e11": 0.3, "e12": 0.12, "e13": -0.16, "e14": -0.02, "e15": -0.01, "e16": 0.46, "e21": 0.44, "e22": 0.87, "e23": -0.22, "e24": 0.02, "e25": 0.05, "e26": -0.05, "e31": -0.17, "e32": 0.08, "e33": -0.42, "e34": -0.22, "e35": -0.29, "e36": -0.16}, "d_pC_per_N": {"d11": 6.7, "d12": -2.9, "d13": -3.3, "d14": -28.9, "d15": -1.2, "d16": 25.2, "d21": 3.3, "d22": 4.2, "d23": -5.6, "d24": 9.9, "d25": -0.7, "d26": -6.5, "d31": -0.2, "d32": 1.2, "d33": -4.9, "d34": -11.5, "d35": -8.5, "d36": 2.7}}, "structure": {"cell": {"a": 3.808, "b": 4.425, "c": 4.564, "alpha": 82.5, "beta": 78.27, "gamma": 88.47}, "sites": [["Fe", "1a", 0, 0, 0], ["C", "1a", 0.4916, 0.4894, 0.0027], ["O", "1a", 0.0568, -0.0061, 0.5478], ["O", "1a", 0.2974, 0.3828, 0.8462], ["O", "1a", 0.4948, 0.7866, 1.0041], ["O", "1a", 0.681, 0.3273, 0.1605], ["O", "1a", 0.8998, 0.7897, 0.4408]], "relaxed_in": "r²SCAN+U+rVV10 (U = 2.5 eV on Fe)", "starting_structure": "a calculated one from the Alexandria database"}, "ground_state": {"method": "r²SCAN+U+rVV10", "program": "dft", "energy_above_hull_meV_per_atom": 165, "magnetic_order": "antiferromagnetic"}, "notes_on_the_results": {"notes": ["Elastic constants, with the atoms free and no field: C₁₁ = 101, C₁₂ = 75.2, C₁₃ = 36.1, C₂₂ = 184, C₂₃ = 17.3, C₃₃ = 79.6, C₄₄ = 20.2, C₅₅ = 31.8 and C₆₆ = 47.7 GPa, among others.", "The longitudinal e is largest in size along (x, y, z) = (0.62, 0.79, −0.03), at +0.92 C/m². Of that, −0.03 comes from the electrons with the atoms held, and +0.95 from the atoms' shifts.", "A plate's most nearly longitudinal thickness vibration has a coupling k² of up to 6.5%, with the plate's normal along (x, y, z) = (0.82, 0.51, −0.26). Along it, the static permittivity with the cell held is 9.1, and the stiffness against stretching is 114 GPa. A shear thickness vibration's k² is up to 10.3%, with the normal along (x, y, z) = (−0.89, 0.14, 0.44). Its motion is along (x, y, z) = (0.31, 0.91, 0.27), with an e of 0.43 C/m² in size and a stiffness at zero field of 19.2 GPa. The static permittivity along that normal is 9.5.", "In a film that its substrate holds in the plane, the transverse coefficient e₃₁,f, which is the charge on its faces for a stretch in the plane, is up to 0.81 C/m² in size, with the film's normal along (x, y, z) = (−0.31, −0.31, 0.90). With that normal, e₃₁,f is −0.81 C/m² for a stretch along (x, y, z) = (0.69, 0.59, 0.43), against −0.03 for one across that. Of the −0.81, −0.43 comes from the electrons with the atoms held, and −0.38 from the atoms' shifts, to which the vibration at 270 cm⁻¹ (88% O and 11% Fe, by kinetic energy) gives −0.29. The harvesting figure e₃₁,f²/ε is up to 6.8 GPa, with the normal along (x, y, z) = (−0.32, −0.32, 0.89), where e₃₁,f is 0.80 C/m² in size and the film's relative permittivity is 10.7.", "In size, the largest longitudinal d is 15.6 pC/N, along (x, y, z) = (−0.62, 0.73, 0.29). The largest voltage coefficient g of a plate with electrodes on its faces, which is d over the free crystal's permittivity, both along its normal, is 172 mV m/N, along (x, y, z) = (−0.60, 0.75, 0.27). The largest shear coefficient of any cut is 41.2 pC/N in size, with the field along (x, y, z) = (0.85, −0.24, 0.46), and the shear in the plane normal to the field. The hydrostatic coefficient, which is the polarisation that an equal pressure on all sides gives, is 4.5 pC/N in size.", "For comparison, the crystal was relaxed again and calculated wholly in PBEsol, with a U of 3.5 eV on Fe, without dispersion forces. Its volume there is 3.2% larger. Its gap on the k-mesh is then 0.93 eV. That gives a largest longitudinal e of 1.04 C/m² and d of 13.8 pC/N. That relaxation, and any run in PBEsol with phonons or Berry phases, count in this record's times, but not in its values.", "The remaining notes are on the crystal's structure and ground state.", "The crystal's relaxation moved far from the starting structure.", "The crystal's strongest bonds, judged by their lengths, formed layers before its relaxation, and now form a three-dimensional network."]}, "run_times": {"this_property": ["r²SCAN+U+rVV10 finite-difference Γ-point phonons with their ground state (14 atoms, 96 k-points, spin-polarised): 17 min on 16 vCPUs (Intel Xeon).", "r²SCAN+U+rVV10 single point with Berry-phase polarisation, 56 runs (14 atoms, spin-polarised): from 9 s (210 k-points) to 54 s (280 k-points) on 16 vCPUs, summing to 26 min.", "HSE06 single point (14 atoms, 32 k-points, spin-polarised): 17 s on 16 vCPUs (AMD EPYC).", "HSE06 DFPT permittivity and Born charges with their ground state (14 atoms, 32 k-points, further k-points of its own for the field's response, spin-polarised): 4.5 min on 16 vCPUs (Intel Xeon).", "PBEsol+U single point (14 atoms, 60 k-points, spin-polarised): 17 s on 4 vCPUs (AMD EPYC).", "PBEsol+U single point, 2 runs (14 atoms, spin-polarised): 14 s (270 k-points) and 19 s (360 k-points) on 16 vCPUs (AMD EPYC).", "PBEsol+U relaxation (14 atoms, 140 k-points, spin-polarised, 8 steps): 23 s on 16 vCPUs (AMD EPYC).", "PBEsol+U single point with band energies, 2 runs (14 atoms, 270 k-points, spin-polarised): 18 s (bands at 46 k-points) and 31 s (bands at 395 k-points) on 16 vCPUs (AMD EPYC).", "PBEsol+U DFPT Γ-point phonons, permittivity and Born charges with their ground state (14 atoms, 144 k-points, further k-points of its own for the field's response, spin-polarised): 2.9 min on 16 vCPUs (Intel Xeon).", "PBEsol+U single point with Berry-phase polarisation, 13 runs (14 atoms, 630 k-points, spin-polarised): 15 to 66 s each on 16 vCPUs, summing to 8.7 min.", "Together these used 16 vCPU-hours."]}}